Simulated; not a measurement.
{"material": "amorphous Al₃₈Hf₃₇Zr₂₅ oxynitride with 42% N", "family": "amorphous high-κ oxides", "design": {"base": "Al", "second": "Hf", "second_percent": 37, "third": "Zr", "third_percent": 25, "fourth": null, "fourth_percent": 0, "nitrogen": 42}, "nominal_atomic_percent": {"Al": 15.23, "Hf": 14.82, "N": 25.17, "O": 34.76, "Zr": 10.02}, "method": "One cell of this glass, which learned potentials quenched from the melt and DFT then relaxed. One cell's values scatter about the glass's. Springs kept the hot anions from pairing. So fast a quench leaves more disorder than a real glass has, and the composition may really crystallise or unmix. VASP then calculated the cells in r²SCAN+rVV10 at one k-point, without spin. A cell counts as relaxed if no force is over 0.15 eV/Å. A learned potential proposes how the ions follow a strain or a field, and directions in which it slides are pinned. That can leave one cell's modulus a fifth too high. The moduli are Voigt's averages, an upper bound. Neighbours are counted within 1.32 times the cation's usual distance to its three nearest anions, and their means are over the cations. The mean bond length averages each kind of bond's median. The formation energy is from the elements' crystals and molecules, whose runs had their own cutoff and k-meshes, with no correction. The electrons' responses are plain r²SCAN's. The spectrum is of independent electrons on a finer mesh, with the empty bands raised by HSE06's shift. Tauc's line is fitted where α is 30,000 to 200,000 per cm, and no gap is given where it ends well below the cells' lowest transitions. The index is at 633 nm, from ε∞ in a finite field, with that spectrum's dispersion.", "check_against_measurements": {"summary": "Against measurements on dense films and bulk glasses of oxides and oxynitrides, this method's mean error, and its root-mean-square error in a change, were: density 1% low and 5% (45 cases); Young's modulus 18% low and 21% (29 cases); index 1% high and 3% (34 cases); dielectric constant κ 3% low and 37% (76 cases); Tauc gap 13% low and 23% (31 cases, and 1 with no value). Over amorphous materials of all sorts, they were 1% high and 2% for 50 bond lengths, and 1% high and 13% for 53 coordination numbers. No formation energy or thermal conductivity was compared.", "properties": {"density": {"bar": "met", "least_change_taken_as_resolved": "12%"}, "Young's modulus": {"bar": "missed, with an error in a change of 21% (23% among films), against a bar of 11% and 64% for predicting no change", "least_change_taken_as_resolved": "26%"}, "refractive index": {"bar": "missed, with an error in a change of 4.1% among films, against a bar of 3.5% and 19% for predicting no change", "least_change_taken_as_resolved": "7%"}, "dielectric constant κ": {"bar": "missed, with an error in a change of 37% (45% among films), against a bar of 15% and 90% for predicting no change", "least_change_taken_as_resolved": "57%"}, "Tauc gap": {"bar": "missed, with an error in a change of 23%, against a bar of 9% and 39% for predicting no change", "least_change_taken_as_resolved": "26%"}, "mean bond length": {"bar": "missed, with an error in a change of 2.7% among films, against a bar of 2% and 22% for predicting no change", "least_change_taken_as_resolved": "4%"}, "mean coordination number": {"bar": "missed, with an error in a change of 13% (15% among films), against a bar of 10% and 69% for predicting no change", "least_change_taken_as_resolved": "17%"}}}, "atoms_in_the_cell": {"Al": 15, "Hf": 15, "N": 25, "O": 35, "Zr": 10}, "density_g_per_cm3": 6.552, "youngs_modulus_gpa": 147.708, "mean_coordination": 5.3, "mean_bond_length_angstrom": 2.048, "formation_energy_ev_per_atom": -2.65, "static_dielectric_constant": 18.097, "refractive_index": 2.256, "tauc_gap_ev": 3.637, "bulk_modulus_gpa": 114.971, "shear_modulus_gpa": 57.435, "electronic_dielectric_constant": 4.832, "hse06_gap_between_levels_at_gamma_ev": 3.293, "failures": [], "structure_from_the_learned_potential": {"cubic_cell_side_angstrom": 10.763, "positions_angstrom": {"Al": [[6.316, 4.546, 2.216], [7.661, 0.123, 2.557], [3.909, 5.71, 7.283], [2.643, 3.2, 8.063], [5.672, 9.694, 1.272], [4.228, 2.825, 5.765], [7.217, 9.215, 5.105], [3.797, 9.486, 4.088], [6.147, 2.034, 3.106], [8.942, 9.094, 7.16], [10.312, 9.918, 5.141], [9.063, 5.52, 2.228], [4.302, 8.931, 9.738], [0.016, 0.714, 0.961], [6.683, 7.282, 7.819]], "Hf": [[7.933, 4.232, 7.935], [1.073, 8.875, 10.747], [1.657, 4.439, 4.898], [4.635, 4.056, 10.546], [10.7, 2.936, 9.801], [2.618, 0.607, 9.315], [4.377, 10.644, 6.601], [2.281, 6.064, 9.711], [1.618, 4.257, 1.554], [1.276, 7.268, 3.496], [9.243, 6.338, 5.696], [6.867, 7.249, 0.12], [9.673, 2.725, 2.861], [6.044, 4.84, 5.331], [4.033, 1.227, 1.31]], "N": [[4.43, 10.356, 0.098], [3.701, 9.789, 8.223], [8.961, 3.973, 9.804], [8.05, 3.98, 2.155], [10.138, 9.716, 0.772], [9.036, 2.543, 7.2], [6.278, 3.265, 7.045], [7.462, 9.237, 0.922], [7.758, 7.9, 6.358], [3.216, 5.334, 0.685], [3.548, 4.686, 8.74], [3.847, 2.188, 10.085], [2.33, 5.456, 3.198], [1.287, 2.014, 8.506], [0.778, 4.795, 10.297], [5.687, 2.757, 4.67], [5.574, 5.605, 3.485], [8.015, 4.815, 5.671], [5.827, 0.352, 2.43], [3.801, 1.802, 7.267], [5.52, 2.945, 1.567], [6.361, 3.657, 9.543], [0.17, 3.047, 4.509], [8.787, 6.7, 0.807], [2.782, 9.705, 5.628]], "O": [[1.73, 0.236, 0.402], [1.197, 9.828, 8.888], [5.925, 5.582, 0.787], [3.833, 4.62, 5.875], [0.702, 7.538, 1.625], [2.756, 2.564, 4.834], [8.52, 1.201, 1.418], [5.756, 8.043, 9.209], [3.19, 8.008, 3.347], [10.571, 4.67, 2.418], [0.511, 0.557, 5.505], [2.481, 2.466, 2.131], [5.235, 7.974, 1.371], [5.443, 9.545, 4.97], [10.754, 0.866, 2.787], [3.214, 0.058, 3.041], [2.953, 7.943, 10.354], [0.525, 7.356, 9.497], [7.56, 6.315, 9.05], [7.069, 1.097, 9.864], [0.552, 6.209, 5.15], [5.536, 6.269, 6.924], [7.908, 1.575, 3.801], [2.692, 6.961, 7.598], [10.59, 8.792, 6.555], [8.581, 9.131, 8.811], [8.629, 10.336, 5.842], [9.604, 5.75, 7.65], [9.122, 6.714, 3.55], [10.733, 8.916, 3.785], [6.337, 0.541, 7.003], [0.111, 2.599, 1.052], [8.026, 9.431, 3.522], [9.931, 1.09, 10.076], [1.454, 3.952, 6.875]], "Zr": [[9.288, 8.392, 2.095], [5.646, 1.961, 8.592], [4.141, 6.41, 2.282], [0.154, 2.284, 6.561], [1.715, 1.225, 3.8], [1.902, 8.8, 7.267], [9.755, 5.99, 9.727], [7.434, 1.914, 5.931], [8.488, 10.425, 10.28], [7.63, 2.833, 0.196]]}}, "structure_relaxed_by_dft": {"cubic_cell_side_angstrom": 10.752, "positions_angstrom": {"Al": [[6.312, 4.554, 2.203], [7.644, 0.11, 2.537], [3.903, 5.7, 7.277], [2.632, 3.191, 8.085], [5.665, 9.709, 1.242], [4.282, 2.814, 5.815], [7.19, 9.214, 5.111], [3.766, 9.453, 4.071], [6.148, 2.046, 3.082], [8.903, 9.093, 7.172], [10.26, 9.905, 5.119], [9.064, 5.516, 2.234], [4.294, 8.927, 9.697], [0.079, 0.723, 0.968], [6.671, 7.271, 7.816]], "Hf": [[7.913, 4.219, 7.904], [1.073, 8.864, 10.731], [1.713, 4.42, 4.926], [4.627, 4.063, 10.531], [10.699, 2.953, 9.798], [2.609, 0.593, 9.267], [4.342, 10.615, 6.571], [2.273, 6.068, 9.708], [1.631, 4.231, 1.564], [1.24, 7.224, 3.481], [9.263, 6.363, 5.711], [6.855, 7.261, 0.124], [9.678, 2.714, 2.864], [6.044, 4.852, 5.313], [4.017, 1.222, 1.288]], "N": [[4.465, 10.378, 0.024], [3.647, 9.753, 8.177], [8.957, 3.979, 9.778], [8.042, 3.981, 2.163], [10.147, 9.725, 0.791], [8.998, 2.537, 7.165], [6.231, 3.24, 7.021], [7.473, 9.253, 0.959], [7.727, 7.9, 6.364], [3.207, 5.344, 0.682], [3.535, 4.687, 8.737], [3.798, 2.219, 10.081], [2.334, 5.435, 3.193], [1.262, 2.0, 8.484], [0.772, 4.805, 10.299], [5.709, 2.755, 4.658], [5.566, 5.605, 3.475], [8.01, 4.853, 5.678], [5.811, 0.369, 2.407], [3.785, 1.769, 7.307], [5.536, 2.96, 1.535], [6.356, 3.644, 9.511], [0.218, 3.034, 4.504], [8.759, 6.702, 0.823], [2.737, 9.701, 5.593]], "O": [[1.77, 0.228, 0.404], [1.169, 9.827, 8.866], [5.913, 5.592, 0.781], [3.828, 4.612, 5.867], [0.693, 7.53, 1.594], [2.792, 2.506, 4.9], [8.498, 1.222, 1.42], [5.741, 8.032, 9.188], [3.148, 7.981, 3.338], [10.566, 4.658, 2.407], [0.478, 0.54, 5.512], [2.497, 2.456, 2.168], [5.228, 7.995, 1.358], [5.415, 9.517, 4.945], [0.012, 0.872, 2.789], [3.205, 0.025, 3.006], [2.949, 7.962, 10.348], [0.524, 7.355, 9.47], [7.56, 6.324, 9.059], [7.093, 1.111, 9.84], [0.589, 6.188, 5.172], [5.54, 6.234, 6.934], [7.908, 1.558, 3.795], [2.695, 6.955, 7.575], [10.53, 8.757, 6.526], [8.58, 9.114, 8.833], [8.593, 10.346, 5.86], [9.595, 5.77, 7.65], [9.185, 6.71, 3.558], [10.745, 8.912, 3.778], [6.298, 0.5, 6.991], [0.151, 2.6, 1.053], [8.04, 9.441, 3.552], [9.956, 1.097, 10.088], [1.446, 3.946, 6.893]], "Zr": [[9.285, 8.398, 2.101], [5.637, 1.923, 8.593], [4.13, 6.422, 2.271], [0.149, 2.266, 6.562], [1.743, 1.191, 3.839], [1.863, 8.768, 7.243], [9.73, 6.0, 9.721], [7.412, 1.863, 5.906], [8.512, 10.434, 10.289], [7.618, 2.852, 0.196]]}}, "run_times": ["melt and quench on the learned potential PET-MAD-S 1.6 (with VASP's single points, to correct its pressure), 6 runs (100 to 102 atoms): 5,613 to 7,305 s each on 4 vCPUs (AMD EPYC).", "r²SCAN+rVV10 relaxation in VASP, 6 runs (100 to 102 atoms): 314 to 542 s each on 16 vCPUs (AMD EPYC, Intel Xeon).", "r²SCAN response to a field in VASP, 4 runs (100 to 102 atoms): 1,353 to 2,212 s each on 16 vCPUs (AMD EPYC).", "r²SCAN+rVV10 force constants in VASP, 4 runs (100 to 102 atoms): 500 to 868 s each on 16 vCPUs (AMD EPYC, Intel Xeon).", "r²SCAN+rVV10 elastic constants in VASP, 6 runs (100 to 102 atoms): 682 to 1,962 s each on 16 vCPUs (AMD EPYC, Intel Xeon).", "HSE06 levels in VASP, 4 runs (100 to 102 atoms): 152 to 227 s each on 16 vCPUs (AMD EPYC).", "r²SCAN optical spectrum in VASP, 4 runs (100 to 102 atoms): 497 to 1,060 s each on 16 vCPUs (AMD EPYC, Intel Xeon)."]}